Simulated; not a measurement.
{"step": "RhO(Cp)* → Rh(Cp)* + O*", "abbreviations": {"Cp": "cyclopentadienyl, C5H5"}, "face": "Rh(111)", "about": "Part of a network of reactions for the thermal atomic layer deposition of Rh on itself. The slab was cut from the crystal at rev-vdW-DF2's lattice (a = 3.811 Å), and is 6.6 Å thick, with its lowest 50% of atoms held. In rev-vdW-DF2's tests of this slab with Cl, CO and an adatom, a finer k-mesh than the energies' moved an energy of adsorption by up to 0.01 eV (0.6%), a wider cell (where the site was the same) by 0.04 eV (2.1%), and more held layers by 0.06 eV (3.0%), where the percentages are of those energies' mean size. The clean slab has no moment in rev-vdW-DF2, but r²SCAN+rVV10 has a magnetic state that is 3 meV an atom lower, which isn't used.", "method": "Plane-wave PAW DFT in our DFT code. rev-vdW-DF2 made the structures and vibrations, from starts that learned potentials proposed, and r²SCAN+rVV10, optB88-vdW and RPBE are single points on those structures. optB88-vdW is close kin to rev-vdW-DF2, so their agreement shows little, and RPBE has no dispersion, so it binds large fragments too weakly. A star marks what is adsorbed. Each fragment is alone in its cell on a clean face, where a film that grows is crowded and rough. Energies are electronic, with no zero-point energy unless they say so. The slab is Rh64, with its lowest 32 atoms held, in a cell of 1.01 nm² by 25 Å, with a dipole correction. Its k-mesh is 2×2 shifted for structures and 3×3 shifted for energies, which are extrapolated from a Gaussian smearing of 0.2 eV. Each energy had a search for lower electronic states. rev-vdW-DF2's also tested for a magnet, and the other methods have spin only where it found one. Wavenumbers are with the slab held still, so by the reduced mass the stretch of a bond to one of its atoms is too low, by up to about half where that atom is much the lighter. Reactants and products are each at their lowest found, and apart, from runs that aren't among those timed here. Atoms count as bonded within 1.22 times the sum of their covalent radii plus 0.1 Å, and hollows of different stacking aren't told apart.", "search": "The learned potential PET-MAD began 18 scans and 40 guesses with the bonds half made, and refined the lowest, which it also tried at 24 other places. Another learned potential climbed from 32 copies of the lowest tops. DFT tried 3 of the lowest paths, and a lower one may exist. Moves between sites and conformers are taken to be faster than the step. One calculator jumped between all these structures, which is the likely cause of any warning on its trajectory's energy.", "known_errors": ["Against 15 barriers of small molecules on Ru, Rh, Ir and NiAl, derived from measurements (three are those of functionals that match molecular beams, one of them RPBE), the mean absolute error was 0.41 eV (46% of the mean size) in rev-vdW-DF2, 0.50 (55%) in r²SCAN+rVV10, 0.35 (39%) in optB88-vdW and 0.16 (18%) in RPBE. On average rev-vdW-DF2 put the 7 from the gas 0.56 eV (77%) too low, the 5 splittings on the surface 0.29 eV (31%) too low and the 3 recombinations 0.28 eV (22%) too high. In rev-vdW-DF2, 29 differences between them of over 0.2 eV (0.87 on average) were 58% off, and 86% had the right sign. So rev-vdW-DF2 missed our pass mark (0.2 eV and 25%, with differences under 50% off and 85% right in sign). RPBE met it. Trends between faces are barely tested. No measured case had a halogen, a precursor or a large ligand, or was on Mo or a silicide.", "In all 26 whole reactions that were checked against tabulated enthalpies (of metal halides, carbonyls and RuO₄), all four methods put the way from the gaseous precursor to the film too far uphill, by a mean 1.6 to 1.9 eV a molecule (47% to 57% of the mean size). Their spread doesn't show this error, and how it's shared among the steps is unknown.", "A random 162 steps were searched again on PET-MAD alone, about three times as hard and from another seed. In rev-vdW-DF2 its top was over 0.1 eV lower (about 14% of a typical barrier) in 24, and that much higher in 11. Only 10 of the lower ones were converged saddles that lead to the products, and those were at most 0.5 eV lower.", "As a test of the program alone, VASP made r²SCAN+rVV10 single points on the same structures for 1099 steps of smaller fragments without spin. Its barriers differed from our DFT code's by a mean 0.004 eV (0.6% of their mean size), and by at most 0.03."], "outcome": "The top is a saddle that was converged on DFT's forces, with a negative curvature along its mode. DFT relaxations from its two sides gave the structures before and after it. Those could stop at 0.05 eV/Å, so either may be a shelf and no true minimum.", "top_above_the_reactants_eV": {"rev-vdW-DF2": 0.14, "r²SCAN+rVV10": 0.14, "optB88-vdW": 0.14, "RPBE": 0.1, "range": "0.04 eV, 31% of their mean size (0.00 eV without RPBE)"}, "reaction_energy_eV": {"rev-vdW-DF2": -0.27, "r²SCAN+rVV10": -0.29, "optB88-vdW": -0.27, "RPBE": -0.36, "range": "0.09 eV, 30% of their mean size (0.02 eV without RPBE)", "signs": "agree"}, "rates": {"about": "By transition-state theory, at kT/h over the highest in free energy of the top and the two sides, with no tunnelling, diffusion or count of equivalent paths. Where two fragments meet, a constant is per site, and is to be multiplied by both coverages. The adsorbate's atoms vibrate harmonically on a rigid slab, with imaginary modes and those under 50 cm⁻¹ raised to that, which understates the entropy of what is loosely bound.", "°C": [200, 300, 400], "forward": {"rev-vdW-DF2_zero_point_change_to_the_top_eV": -0.02, "rev-vdW-DF2_prefactor_over_the_top_at_300_°C_per_s": "6.8e+12", "log10_rate_constant_per_s": {"rev-vdW-DF2": [11.5, 11.8, 12.0], "r²SCAN+rVV10": [11.6, 11.8, 12.0], "optB88-vdW": [11.5, 11.8, 12.0], "RPBE": [12.0, 12.1, 12.3], "range": [0.5, 0.3, 0.3], "range_without_RPBE": [0.1, 0.0, 0.0]}}, "backward": {"rev-vdW-DF2_zero_point_change_to_the_top_eV": -0.02, "rev-vdW-DF2_prefactor_over_the_top_at_300_°C_per_s": "3.5e+12", "log10_rate_constant_per_s": {"rev-vdW-DF2": [8.3, 9.1, 9.6], "r²SCAN+rVV10": [8.2, 9.0, 9.5], "optB88-vdW": [8.4, 9.1, 9.7], "RPBE": [7.9, 8.7, 9.3], "range": [0.5, 0.4, 0.4], "range_without_RPBE": [0.2, 0.1, 0.2]}}}, "in_rev-vdW-DF2": {"apart": {"RhO(Cp)*": "Rh to 3 Rh; O to 2 Rh", "Rh(Cp)*": "Rh to 3 Rh", "O*": "O to 3 Rh"}, "along_the_path": {"before": {"eV_against_the_top_on_the_structures_mesh": -0.16, "parting_Rh1–O12_Å": 2.02, "bonded": "Rh to 3 Rh; O to 2 Rh"}, "top": {"eV_against_the_top_on_the_structures_mesh": 0.0, "parting_Rh1–O12_Å": 2.47, "bonded": "Rh to 3 Rh; O to 3 Rh"}, "after": {"eV_against_the_top_on_the_structures_mesh": -0.46, "parting_Rh1–O12_Å": 4.2, "bonded": "Rh to 3 Rh; O to 3 Rh"}}, "at_the_top": {"bonds_to_the_slab_Å": {"Rh1–Rh(s)": [2.53, 2.58, 2.76], "O12–Rh(s)": [2.0, 2.02, 2.13]}, "own_bonds_Å": {"Rh1–C2": 2.22, "Rh1–C4": 2.2, "C2–C4": 1.44, "Rh1–C6": 2.15, "C4–C6": 1.43, "Rh1–C8": 2.15, "C6–C8": 1.45, "Rh1–C10": 2.23, "C2–C10": 1.43, "C8–C10": 1.44}, "bader_charge_e": -0.37, "bader_charges_e": {"Rh1": 0.38, "C2": -0.07, "C4": -0.07, "C6": -0.07, "C8": -0.07, "C10": -0.07, "O12": -0.8}, "work_function_eV": {"clean": 5.43, "with_it": 4.3}, "d_band_centre_of_the_bonded_atoms_when_clean_eV": -1.77, "largest_move_of_a_slab_atom_Å": 0.08, "wavenumbers_cm-1": "120i 41 48 57 93 135 147 310 337 353 369 453 533 547 782 791 797 798 831 879 884 976 993 1035 1038 1094 1242 1321 1328 1387 1404 3130 3136 3142 3153 3159", "structure_Å": "Rh1 0.00 0.00 2.12; C2 -0.11 -0.53 4.28; H3 -0.59 -1.44 4.63; C4 -0.77 0.73 4.04; H5 -1.82 0.94 4.22; C6 0.20 1.63 3.51; H7 0.03 2.67 3.22; C8 1.46 0.92 3.41; H9 2.39 1.34 3.03; C10 1.26 -0.41 3.91; H11 2.01 -1.19 3.95; O12 -1.06 -2.10 1.36; Rh(s) 1.60 0.85 0.04; Rh(s) 0.33 -1.49 0.03; Rh(s) -1.10 0.92 0.04; Rh(s) -2.46 -1.45 0.08; Rh(s) -1.08 -3.80 0.08"}}, "run_times": ["a search for a fragment's poses with the learned potential PET-MAD (76 atoms): 205 s on 16 vCPUs (AMD EPYC).", "a search for a step's saddles with the learned potential PET-MAD (76 atoms): 560 s on 16 vCPUs (AMD EPYC).", "rev-vdW-DF2 search for a saddle and its ends in our DFT code, with the learned potential PET-MAD choosing the steps, 2 runs (76 atoms): 376 to 563 s each on 16 vCPUs (AMD EPYC).", "rev-vdW-DF2 relaxation of a slab in our DFT code (64 atoms): 27 s on 16 vCPUs (AMD EPYC).", "rev-vdW-DF2 single point on a slab in our DFT code, with a search for lower electronic states, 3 runs (64 to 76 atoms): 18 to 276 s each on 16 vCPUs (AMD EPYC).", "r²SCAN+rVV10 single point on a slab in our DFT code, with a search for lower electronic states, 2 runs (64 to 76 atoms): 101 to 165 s each on 16 vCPUs (AMD EPYC).", "optB88-vdW single point on a slab in our DFT code, with a search for lower electronic states, 2 runs (64 to 76 atoms): 36 to 40 s each on 16 vCPUs (AMD EPYC).", "RPBE single point on a slab in our DFT code, with a search for lower electronic states, 2 runs (64 to 76 atoms): 29 to 59 s each on 16 vCPUs (AMD EPYC).", "searches for saddles and their ends with a learned potential, and not DFT (76 atoms): 16 s on one shared H100.", "rev-vdW-DF2 force constants of an adsorbate by finite differences in our DFT code, 2 runs (76 atoms): 483 to 498 s each on 16 vCPUs (AMD EPYC)."]}